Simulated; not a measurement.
{"formula": "HoUSe4", "space_group": "C2/m", "property": "effective masses", "method": {"name": "r²SCAN+rVV10 without spin–orbit coupling or phonons, as the bare bands' conductivity masses, averaged over each edge's carriers at 300 K", "program": "Our DFT code and BoltzTraP2 26.3.1"}, "notes": ["The layers lie in the bc plane.", "A carrier's mass is the harmonic mean over directions.", "The distance to the next band is the least at one k-point, among the states within 0.1 eV of the edge.", "Real 4f levels, which are left out, can lie within the gap, and then take the place of a band edge.", "The moments are held in their order, which a real crystal may have lost at 300 K. Another order, even of nearly the same energy, can halve or double a heavy mass.", "In reality an actinide's 5f bands are much changed by spin–orbit coupling and by correlation, which are left out, so the figures for any edge that is made of them are only a rough guide.", "The remaining notes are on the crystal's structure and ground state.", "Ho is calculated as trivalent, with its 4f electrons held in the core, so their moment and levels are left out. Its PAW file is pslibrary's, regenerated with an added f projector that was set by agreement with VASP.", "A partly filled 5f shell has several states in r²SCAN, and a calculation can end in one that is up to 0.1 eV per atom above the lowest, with another gap and another ranking of the magnetic orders.", "The ground state's moments on uranium are the spins alone, without the orbital moments that spin–orbit coupling brings. The real moments on uranium, and their order, may be quite different, or they may vanish.", "r²SCAN puts the filled 5f levels of uranium too high and the empty ones too low, so the real gap may be much wider than r²SCAN's.", "With spin–orbit coupling a gap in r²SCAN+rVV10 is usually too narrow, so it needn't be nearer the real one than the gap without.", "The ground state's values with spin–orbit coupling are our DFT code's without it, plus the changes that VASP finds in r²SCAN, since our DFT code can't add it with our PAW files that hold 4f electrons in the core.", "r²SCAN+rVV10 can choose the wrong magnetic order, or give one to a crystal that really has none."], "caution": "Some of these results are doubtful; see the notes after them.", "values": {"electron_mass_mₑ": 7.2, "electron_masses_by_direction_mₑ": {"along b": 3.9, "at 8° from c": 8.6, "at 8° from the normal to the bc plane": 22}, "electron_mass_within_layers_mₑ": 5.4, "electron_density_of_states_mass_mₑ": 6.4, "effective_density_of_conduction_states_at_300_K_per_cm3": 4e+20, "distance_to_the_next_conduction_band_of_its_spin_eV": 0.03, "hole_mass_mₑ": 1.1, "hole_masses_by_direction_mₑ": {"at 5° from the normal to the ab plane": 0.57, "along b": 1.8, "at 5° from a": 2.7}, "hole_mass_within_layers_mₑ": 0.86, "hole_density_of_states_mass_mₑ": 1.9, "effective_density_of_valence_states_at_300_K_per_cm3": 6.5e+19, "distance_to_the_next_valence_band_of_its_spin_eV": 0.08}, "structure": {"cell": {"a": 12.512, "b": 4.133, "c": 7.002, "beta": 101.07}, "sites": [["Ho", "2a", 0, 0, 0], ["U", "2d", 0, 0.5, 0.5], ["Se", "4i", 0.1228, 0, 0.3857], ["Se", "4i", 0.3776, 0, 0.1347]], "relaxed_in": "r²SCAN+rVV10", "starting_structure": "a calculated one from the Alexandria database"}, "ground_state": {"method": "r²SCAN+rVV10", "program": "our DFT code", "energy_above_hull_meV_per_atom": 62, "magnetic_order_without_4f_moments": "antiferromagnetic"}, "notes_on_the_results": {"notes": ["The gap of these bands, 0.95 eV, is well under HSE06's, 1.70, so their edges may be other states than the real ones, or have other shapes.", "The magnetic cell is twice as large as the crystal's primitive cell. That folds the bands, so the next band can be the same one, brought from another wavevector.", "The remaining notes are on the crystal's structure and ground state.", "The ground state's band edges weren't searched for again with spin–orbit coupling, so its gap with that may be too wide."], "on_the_method": {"known_error": "We have no test on magnets or on bands as narrow as its electrons', whose masses depend strongly on the functional, and whose real carriers often hop as small polarons."}}, "run_times": {"this_property": ["Our DFT code, r²SCAN+rVV10 single point with band energies, 6 runs (12 atoms, 144 k-points, spin-polarised): from 50 s (bands at 1 k-point) to 2.4 min (bands at 296 k-points) on 16 vCPUs (Intel Xeon), summing to 9.5 min.", "BoltzTraP2, band interpolation and Boltzmann transport (12 atoms, 14 bands, 610 irreducible k-points): 16 s on 4 vCPUs (AMD EPYC).", "Together these used 2.5 vCPU-hours."]}}